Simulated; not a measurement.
{"formula": "BaAg4In", "space_group": "F-43m", "property": "orbital make-up of the electronic states", "method": {"name": "r²SCAN, with Löwdin's projections of the states", "program": "our DFT code", "known_error": "In our tests on 61 crystals, our DFT code and VASP agreed within 0.05 eV on a centre and 1 point on a share nine times in ten, but another choice of orbitals often changes a share by 10 to 60% of itself, and typically moves a centre by 0.1 eV, or by 0.3 for an early metal's d and 0.7 for a metal's p."}, "notes": ["Our DFT code projects the states on free atoms' orbitals, made orthogonal by Löwdin's method, and our own script averages over energy, so counts and shares are approximate.", "A shell's centre is the mean energy of the middle 80% of its filled states, over all its element's atoms, and its marks are the means around their 10% and 90% points. Its count includes its share of the bonds, so a formally empty shell has one too.", "Energies are from the Fermi level, and states are counted down to −12 eV, or −17 for Ba 5p, In 5s and In 5p. A shell may have gaps between its marks, so its centre is a mean and needn't be a level. Weight in a distant band can pull a mark far out, and the centre too.", "Densities of states are of both spins, and are converged to about 5%, except beside narrow peaks and in dips. Those at the Fermi level are averaged over about 0.1 eV, so beside a steep edge they take in its tail.", "The rest of the states lies in shells that aren't named, such as most elements' outer s, or in no orbital, as between the atoms. Most metals' empty p shells aren't projected on, so their neighbours' counts and shares take in part of that weight.", "The empty d shell of Ba is projected on for the shares, and not for the counts.", "The d shell of Ba is wide enough to take in part of the neighbours' states, so its weight at the Fermi level can be too high.", "These states are calculated without spin–orbit coupling, which would split Ba 5p and In 5p."], "structure": {"cell": {"a": 8.167}, "sites": [["Ba", "4a", 0, 0, 0], ["Ag", "16e", 0.6238, 0.6238, 0.6238], ["In", "4c", 0.25, 0.25, 0.25]], "relaxed_in": "r²SCAN", "starting_structure": "a calculated one from the Alexandria database"}, "values": {"filled_shells": {"Ba 5p": {"electrons_per_atom": 6.0, "centre_eV": -13.63, "lower_mark_eV": -13.7, "upper_mark_eV": -12.7}, "Ag 4d": {"electrons_per_atom": 9.9, "centre_eV": -4.74, "lower_mark_eV": -5.8, "upper_mark_eV": -3.8}, "In 5s": {"electrons_per_atom": 1.6, "centre_eV": -5.04, "lower_mark_eV": -6.6, "upper_mark_eV": -2.2}, "In 5p": {"electrons_per_atom": 2.8, "centre_eV": -1.8, "lower_mark_eV": -5.7, "upper_mark_eV": -0.2}}, "states_at_the_fermi_level_per_eV_per_atom": 0.44, "mean_states_per_eV_per_atom_in_ranges_from_the_fermi_level": {"−1.5 to 0 eV": 0.37, "−0.3 to 0 eV": 0.41, "0 to 0.3 eV": 0.5, "0 to 1.5 eV": 0.27}, "shares_at_the_fermi_level_percent": {"In 5p": 41, "Ba 5d": 19, "Ag 4d": 7, "In 5s": 2, "the rest": 31}, "states_at_the_fermi_level_per_eV_per_atom_of_its_element": {"Ba 5d": 0.51, "Ag 4d": 0.047, "In 5s": 0.054, "In 5p": 1.09}}, "ground_state": {"method": "r²SCAN", "program": "our DFT code", "energy_above_hull_meV_per_atom": 63, "magnetic_order": "none"}, "notes_on_the_results": {"notes": ["Within 1.5 eV of the Fermi level the density of states, per eV and atom and averaged over about 0.1 eV, is highest (0.78) at −0.55 eV. It stays above half of that from −0.72 to −0.33 eV. Within 1.5 eV of the Fermi level it is lowest (0.015) at +0.55 eV."]}, "run_times": {"this_property": ["Our DFT code, r²SCAN single point with density of states, 2 runs (6 atoms, 8×8×8 k-mesh, 14×14×14 k-mesh for the density of states): 35 to 38 s each on 4 vCPUs (AMD EPYC).", "Of these, the runs added for the analysis of the shells (methods run: r²SCAN) used 2.3 vCPU-minutes.", "Of these, the runs added for the analysis of the Fermi level (methods run: r²SCAN) used 2.5 vCPU-minutes.", "A calculation may also rest on runs that weren't added for it."]}}